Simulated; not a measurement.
{"material": "amorphous C₇₀Si₃₀ at 2.770 g/cm³", "nominal_atomic_percent": {"C": 70.0, "Si": 30.0}, "how_its_cells_were_made": "Learned potentials (NEPs) cooled 6 melts of about 100 atoms (starting temperature 4100 to 4300 K) at 9.4 to 570 K/ps, at the stated density. Of several coolings of each, the amorphous one of lowest energy was annealed by the learned potential PET-MAD. The amorphous ones were 2 from NEP89 and 1 from the NEP fitted to PBEsol. VASP, in r²SCAN+rVV10 without spin, then relaxed each glass's atoms at 0 K. Springs hindered gas molecules from forming while it was hot. The density is an input. So fast a quench leaves far more dangling bonds than a real film has, and the composition may really crystallise or unmix.", "cell": "Number 2 of 3. One cell's values scatter about the glass's.", "atoms_in_the_cell": {"C": 70, "Si": 30}, "structure": {"method": "A learned potential's quench, last relaxed in r²SCAN+rVV10 by our DFT code.", "cubic_cell_side_angstrom": 10.03, "positions_angstrom": {"C": [[5.36, 2.21, 3.94], [8.4, 1.79, 4.05], [1.9, 0.33, 3.13], [9.33, 2.86, 6.61], [5.51, 5.43, 0.26], [5.7, 8.43, 2.78], [6.67, 4.38, 4.1], [4.19, 1.72, 1.8], [4.55, 3.58, 6.64], [3.35, 9.91, 8.78], [10.02, 5.13, 6.51], [7.27, 8.78, 5.65], [2.63, 5.32, 5.54], [2.6, 7.6, 1.88], [1.4, 7.87, 4.7], [4.2, 2.26, 3.22], [0.53, 0.25, 5.74], [2.99, 3.03, 3.78], [8.77, 9.18, 3.44], [2.0, 2.5, 7.16], [6.56, 9.09, 0.56], [0.65, 2.01, 0.87], [4.75, 0.31, 1.71], [4.73, 9.53, 6.31], [3.34, 4.6, 9.33], [5.16, 6.88, 6.74], [9.16, 4.23, 5.95], [0.48, 3.07, 1.92], [8.64, 1.01, 8.21], [0.47, 4.53, 7.87], [9.86, 7.19, 9.89], [7.11, 4.71, 7.38], [7.31, 2.29, 1.58], [7.19, 1.18, 6.24], [9.98, 0.8, 1.28], [8.17, 3.3, 1.0], [5.54, 7.25, 3.64], [5.05, 5.16, 1.62], [3.8, 4.56, 1.85], [2.91, 4.1, 0.71], [9.28, 3.85, 1.81], [7.93, 3.88, 9.76], [0.54, 3.0, 7.66], [2.83, 8.23, 4.81], [5.7, 9.68, 7.31], [8.14, 6.03, 2.07], [4.7, 5.2, 9.19], [1.1, 10.02, 9.4], [9.42, 8.42, 0.6], [5.34, 2.32, 8.95], [9.38, 5.17, 2.13], [6.7, 8.42, 1.75], [8.1, 1.99, 7.23], [3.01, 4.47, 3.17], [7.93, 9.5, 4.65], [5.51, 0.03, 0.5], [7.84, 0.83, 4.96], [2.41, 6.3, 6.75], [2.58, 9.21, 7.77], [3.03, 5.52, 4.21], [1.88, 6.69, 1.17], [1.2, 9.18, 8.22], [8.26, 9.65, 7.88], [7.08, 9.71, 6.84], [0.35, 9.57, 0.66], [2.51, 0.31, 9.87], [8.6, 6.75, 9.18], [3.98, 0.65, 5.78], [4.81, 9.51, 2.84], [1.13, 6.68, 9.9]], "Si": [[0.73, 6.83, 6.07], [8.4, 7.87, 2.14], [2.67, 2.12, 0.68], [7.01, 2.8, 3.4], [8.61, 0.84, 2.46], [6.3, 5.66, 2.94], [0.58, 9.37, 4.09], [1.38, 2.17, 3.37], [8.69, 5.1, 8.34], [6.94, 3.13, 8.32], [2.93, 3.52, 5.71], [3.61, 7.82, 6.52], [3.47, 9.89, 4.12], [9.93, 1.91, 5.13], [6.37, 7.2, 5.46], [3.59, 7.13, 3.54], [5.29, 2.08, 5.77], [5.33, 5.24, 7.4], [7.96, 8.56, 9.38], [5.71, 1.99, 0.7], [7.41, 5.71, 0.33], [5.03, 0.47, 8.78], [3.69, 3.07, 8.2], [9.86, 8.96, 6.96], [2.12, 9.39, 1.51], [1.92, 5.58, 8.49], [7.51, 5.03, 5.53], [0.11, 1.71, 9.04], [2.21, 0.7, 6.57], [1.43, 4.89, 1.84]]}}, "density": {"method": "It's an input.", "g_per_cm3": 2.77}, "pressure": {"method": "The static pressure at that density, in r²SCAN+rVV10 by our DFT code.", "known_error": "It was within 1.5 GPa of VASP's in 19 films. It depends on the quench, and isn't a prediction of a deposited film's stress.", "gpa": -0.3}, "thermal_conductivity": {"method": "Calculated by the harmonic theory of Allen and Feldman, in r²SCAN+rVV10 without spin, by our plane-wave PAW DFT code. That relaxed the cell's atoms again at its volume, to 0.003 eV/Å, and found its force constants by perturbation theory, at 500 eV and the k-point (¼, ¼, ¼). They were interpolated to 4×4×4 wavevectors. The long-ranged forces of the Born charges are left out in this cell, where the filled and empty levels at that k-point, which may be a defect's, lie within 0.5 eV, and the levels there are smeared by 0.05 eV. A mode's diffusivity sums its couplings to the others by the heat flux, and we gave that sum's delta function a Gaussian's standard deviation of 2 meV, which is four spacings of the lower half of the modes. The modes have Bose–Einstein statistics, and the structure is frozen at every temperature. Anharmonicity, the long free paths of sound waves, any electrons' heat and a film's interfaces are left out.", "known_error": "It failed its check, and can read far too low. For 17 films of silicon nitride, silicon and carbon at room temperature, it gave a median 0.7 of the measured value, and 0.4 to 1.0 for eight in ten. It told them apart no better than one constant does. Hydrogenated silicon came out at a third of the measured value, and a bulk diamond-like carbon at under a tenth. Three carbon films read 0.8 to 1.5 at room temperature, and 0.4 to 0.9 at 100 K.", "cautions": ["Some of these results are doubtful; see the notes after them."], "at_300_k_w_per_m_k": 1.22, "along_x_y_and_z_at_300_k_w_per_m_k": [1.22, 1.2, 1.25], "by_temperature_w_per_m_k": {"100 K": 0.472, "150 K": 0.761, "200 K": 0.972, "250 K": 1.12, "300 K": 1.22, "400 K": 1.35, "500 K": 1.42, "600 K": 1.47}, "notes_on_the_results": {"cautions": ["In this cell, halving or doubling the Gaussian changes the value at 100 K by 23%."]}}, "notes_on_the_results": {"remarks": ["3 of the 6 melts ended with crystallites or stacked layers, and are left out."]}, "run_times": ["r²SCAN+rVV10 relaxation, perturbation theory and Allen–Feldman sums in our DFT code (100 atoms): 390 s on 16 vCPUs (AMD EPYC)."]}